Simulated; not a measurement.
{"formula": "NaLa2CuS4", "space_group": "Cmcm", "property": "relaxed structure and formation energy", "method": {"name": "r²SCAN+rVV10", "program": "dft"}, "notes": ["A learned potential took the relaxation's first steps, and DFT finished it. No distortion of lower symmetry was looked for, except any that an order of spins or orbitals brings, so the crystal may be unstable against one.", "The hull is built from a list of measured and predicted phases of these elements, in the same method. Most of those were relaxed by a learned potential and then loosely by DFT, which in a few left the potential's cell as it was.", "In our tests the cohesive energies of 22 transition metals missed by 0.4 eV per atom on average, and a compound carries its elements' errors in proportion.", "A label such as S1 counts that element's sites, in the structure's order.", "The formation energy is relative to bcc Na, double hcp La, fcc Cu and orthorhombic S₈.", "Our list of phases has no other structure of this formula, so none was compared.", "r²SCAN+rVV10 puts Cu's and Ag's filled d levels too high, so such a compound's gap is typically 0.6 to 1.1 eV too narrow, and can close."], "structure": {"cell": {"a": 4.091, "b": 13.617, "c": 14.081}, "sites": [["Na", "4c", 0, 0.1082, 0.25], ["La", "8f", 0, 0.365, 0.0643], ["Cu", "4c", 0, 0.84, 0.25], ["S", "4a", 0, 0, 0], ["S", "4c", 0, 0.4388, 0.25], ["S", "8f", 0, 0.2682, 0.6217]], "relaxed_in": "r²SCAN+rVV10", "before_relaxation": {"source": "a calculated one, made by putting other elements into a structure from the Materials Project or the Crystallography Open Database and relaxing it with the learned potential PET-OMat", "space_group": "Cmcm", "cell": {"a": 4.103, "b": 13.826, "c": 14.142}, "sites": [["Na", "4c", 0, 0.1109, 0.25], ["La", "8f", 0, 0.3656, 0.064], ["Cu", "4c", 0, 0.8393, 0.25], ["S", "4a", 0, 0, 0], ["S", "4c", 0, 0.4373, 0.25], ["S", "8f", 0, 0.2657, 0.6197]]}}, "values": {"formation_energy_eV_per_atom": -1.859, "energy_above_hull_meV_per_atom": 66, "cohesive_energy_eV_per_atom": 5.11, "band_gap_eV": 1.28, "gap_is_direct": false, "least_direct_gap_eV": 1.3, "density_g_per_cm3": 4.17, "volume_Å3_per_atom": 24.51, "magnetic_order": "none", "dimensions_of_bonding": 3, "is_polar": false, "nearest_neighbours_Å": {"Cu–S": 2.33, "La–S": 2.8, "Na–S": 3.08}, "neighbours": {"Na": "6 S (2 at 3.08 and 4 at 3.21 Å) [distorted NaS₆ trigonal prism; 2 more S at 3.82 Å]", "La": "6 S at 2.80 to 2.93 Å and 2 Cu at 3.34 Å [LaS₆ octahedron]", "Cu": "4 S (2 at 2.33 and 2 at 2.45 Å) and 4 La at 3.34 Å [CuS₄ tetrahedron, angles 102 to 113°]", "S1": "4 La at 2.90 Å", "S2": "2 Cu at 2.45 Å (113° apart), 2 La at 2.80 Å and 2 Na at 3.08 Å", "S3": "1 Cu at 2.33 Å, 3 La (2 at 2.85 and 1 at 2.93 Å) and 2 Na at 3.21 Å"}, "shortest_distances_of_other_pairs_Å": {"Na–Cu": 3.65}, "lowest_mixture_of_other_formulas": [{"formula": "LaCuS2", "space_group": "Pnma", "share_of_atoms": 0.5, "formation_energy_eV_per_atom": -1.718, "structure_is_from": "our own calculations"}, {"formula": "NaLaS2", "space_group": "R-3m", "share_of_atoms": 0.5, "formation_energy_eV_per_atom": -2.132, "structure_is_from": "the Materials Project"}], "energy_above_that_mixture_meV_per_atom": 66}, "notes_on_the_results": {"notes": ["Through its 6 S, Na shares faces with 2 Na, edges with 2 La and 3 Cu, and corners with 12 La and 2 Cu. Through its 6 S, La shares edges with 1 Na, 5 La and 2 Cu, and corners with 6 Na, 3 La (La–S–La 138 to 180°) and 1 Cu. Through its 4 S, Cu shares edges with 3 Na and 4 La, and corners with 2 Na, 2 La and 2 Cu (Cu–S–Cu 113°).", "No moments survive from a start with parallel spins.", "The band gap is indirect, from Γ to the zone-boundary point k = (0, 1, 0). The least direct gap lies at the zone-boundary point k = (0, 1, 0). Here k is in the reciprocal axes of the conventional cell."], "on_the_method": {"known_error": "On compounds with a large volume per atom in our tests, it missed measured formation enthalpies by 0.06 eV per atom and volumes by 1.7% on average. Its competing phases and elements may have used any of our builds. Put on one zero, their energies agreed within 0.13 meV per atom in nine of ten, but about one magnetic run in fifty ended in another state."}}, "run_times": {"relaxation_and_ground_state": ["The learned potential PET-MAD, first guess at the structure, which DFT may not use (16 atoms): 16 s on 4 vCPUs (AMD EPYC).", "r²SCAN+rVV10 single point, 2 runs (16 atoms): 28 s (24 k-points, spin-polarised) and 44 s (96 k-points) on 4 vCPUs (Intel Xeon).", "r²SCAN+rVV10 relaxation (16 atoms, 24 k-points, 5 steps): 14 s on 16 vCPUs (Intel Xeon).", "r²SCAN+rVV10 single point with band energies (16 atoms, 24 k-points, bands at 60 k-points): 17 s on 16 vCPUs (Intel Xeon).", "r²SCAN+rVV10 single point with band energies (16 atoms, 24 k-points, bands at 10 k-points): 25 s on 4 vCPUs (Intel Xeon).", "Together these used 16 vCPU-minutes."]}}